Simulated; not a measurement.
{"formula": "Ga4Al5", "space_group": "Cmmm", "property": "plasma frequency and Fermi velocity", "method": {"name": "r²SCAN", "program": "The DFT code and BoltzTraP2 26.3.1", "known_error": "In our tests on 28 metals, its plasma frequencies missed the measured ones by 13% in the median and were mostly too high, most of all in the magnets Fe and FeSn, at 1.7 and 2.6 times the measured."}, "notes": ["BoltzTraP2 interpolated the bands from 7634 irreducible k-points. The sums over the Fermi surface are at 300 K, without spin–orbit coupling. The plasma frequency is Drude's, unscreened. All electrons are taken to have one mean free path λ, which isn't calculated. Correlations that make electrons heavier are left out."], "values": {"plasma_frequency_eV": 9.73, "rms_fermi_velocity_1e5_m_per_s": 13.1, "resistivity_times_mean_free_path_1e-16_ohm_m2": 7.28, "lowest_plasma_frequency_eV": 8.68, "highest_plasma_frequency_eV": 10.49, "resistivity_times_mean_free_path_along_best_axis_1e-16_ohm_m2": 6.56, "resistivity_times_mean_free_path_along_worst_axis_1e-16_ohm_m2": 8.33}, "structure": {"cell": {"a": 8.683, "b": 12.533, "c": 2.8}, "sites": [["Ga", "8p", 0.1684, 0.3435, 0], ["Al", "2c", 0.5, 0, 0.5], ["Al", "4h", 0.1643, 0, 0.5], ["Al", "4i", 0, 0.1588, 0]], "relaxed_in": "r²SCAN", "starting_structure": "a calculated one from the Alexandria database"}, "ground_state": {"method": "r²SCAN", "program": "dft", "energy_above_hull_meV_per_atom": 74, "magnetic_order": "none"}, "notes_on_the_results": {"notes": ["The plasma frequency is 10.49 eV along a, 9.94 along b and 8.68 along c, with a root mean square of 9.73. On their own k-mesh, these sums have 0.36 states per eV and atom at the Fermi level.", "The resistivity times λ is 6.56 × 10⁻¹⁶ Ω m² along a, 7.16 along b and 8.33 along c, with a harmonic mean of 7.28.", "The remaining notes are on the crystal's structure and ground state.", "The crystal's relaxation began in space group C2/m with 9 atoms in the primitive cell, and ended within 0.03 Å of the higher symmetry of space group Cmmm."]}, "run_times": {"this_property": ["r²SCAN single point with band energies, 13 runs (9 atoms, 336 k-points): from 5 s (bands at 144 k-points) to 24 s (bands at 1,908 k-points) on 16 vCPUs, summing to 3.3 min.", "BoltzTraP2, band interpolation and Boltzmann transport, 4 runs (9 atoms, 8 bands): from 13 s (374 irreducible k-points) to 58 s (2,768 irreducible k-points) on 4 vCPUs (AMD EPYC), summing to 1.8 min.", "BoltzTraP2, band interpolation and Boltzmann transport (9 atoms, 8 bands, 7,634 irreducible k-points): 2.5 min on 32 vCPUs (AMD EPYC).", "Together these used 2.4 vCPU-hours."]}}